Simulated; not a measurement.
{"series": "Loss of X from PtMe3X as a radical, in the gas", "what_changes": "the ligand X", "about": "These values are gathered from the members' own records, and the series may have further members that aren't given here. A pair of members is compared in the methods that have both. The methods disagree on it if two put it in opposite orders, each by more than any stated margin, and it's otherwise too close to tell if one is within that margin. Signs are counted likewise. A percentage is null where the mean size is within the margin. Agreement between methods doesn't show that they're right.", "quantities": [{"quantity": "the reaction's enthalpy at 298 K, in kJ/mol", "methods_and_checks": ["Single points, in Gaussian bases, on PBE0-D3(BJ) structures, with shared vibrational and spin–orbit terms. CCSD(T) is in a triple-zeta basis, with MP2's correction to quadruple zeta. A member may never have been made. The check that follows covers only the members that are marked as within it. On 30 measured transition metals' bond enthalpies (nearly all to F, Cl or methyl, and none of them to Zr or Hf), ωB97M-V is off by a mean of 18 kJ/mol (4.8%), and passes the marks that were set beforehand."], "members": [{"member": "PtCpMe3 (X = Cp)", "note": "The reaction energy by ωB97M(2) lies 36 kJ/mol outside the range of ωB97M-V, PBE0-D3(BJ) and r²SCAN-D4. Either side may be wrong, as where one determinant describes a species badly.", "ωB97M-V": 308.2, "PBE0-D3(BJ)": 296.9, "r²SCAN-D4": 281.7, "ωB97M(2)": 344.0, "CCSD(T)": 322.6}, {"member": "Pt(MeCp)Me3 (X = MeCp, methylcyclopentadienyl)", "note": "The reaction energy by ωB97M(2) lies 38 kJ/mol outside the range of ωB97M-V, PBE0-D3(BJ) and r²SCAN-D4. Either side may be wrong, as where one determinant describes a species badly.", "ωB97M-V": 304.5, "PBE0-D3(BJ)": 291.8, "r²SCAN-D4": 276.0, "ωB97M(2)": 342.1, "CCSD(T)": 321.8}, {"member": "Pt(EtCp)Me3 (X = EtCp, ethylcyclopentadienyl)", "note": "The reaction energy by ωB97M(2) lies 38 kJ/mol outside the range of ωB97M-V, PBE0-D3(BJ) and r²SCAN-D4. Either side may be wrong, as where one determinant describes a species badly.", "ωB97M-V": 307.1, "PBE0-D3(BJ)": 293.9, "r²SCAN-D4": 277.3, "ωB97M(2)": 344.9, "CCSD(T)": 324.4}, {"member": "Pt(C5Me5)Me3 (X = C5Me5, pentamethylcyclopentadienyl)", "note": "The reaction energy by ωB97M(2) lies 41 kJ/mol outside the range of ωB97M-V, PBE0-D3(BJ) and r²SCAN-D4. Either side may be wrong, as where one determinant describes a species badly.", "ωB97M-V": 314.5, "PBE0-D3(BJ)": 297.5, "r²SCAN-D4": 278.0, "ωB97M(2)": 356.0, "CCSD(T)": 334.6}], "agreement": {"margin": 4.0, "all methods": {"on_each_member's_sign": {"agree": 4, "disagree": 0}, "on_each_pair's_order": {"agree": 0, "disagree": 0, "too_close_to_tell": 6}}, "PBE0-D3(BJ) against ωB97M-V": {"on_each_member's_sign": {"agree": 4, "disagree": 0}, "on_each_pair's_order": {"agree": 1, "disagree": 0, "too_close_to_tell": 5}, "mean_difference": -13.6, "mean_absolute_difference_as_percent_of_the_mean_size": 4.4, "mean_absolute_difference_in_changes_between_members_as_percent_of_their_mean_size": 56.6}, "r²SCAN-D4 against ωB97M-V": {"on_each_member's_sign": {"agree": 4, "disagree": 0}, "on_each_pair's_order": {"agree": 0, "disagree": 0, "too_close_to_tell": 6}, "mean_difference": -30.3, "mean_absolute_difference_as_percent_of_the_mean_size": 9.8, "mean_absolute_difference_in_changes_between_members_as_percent_of_their_mean_size": 100.6}, "ωB97M(2) against ωB97M-V": {"on_each_member's_sign": {"agree": 4, "disagree": 0}, "on_each_pair's_order": {"agree": 3, "disagree": 0, "too_close_to_tell": 3}, "mean_difference": 38.2, "mean_absolute_difference_as_percent_of_the_mean_size": 12.4, "mean_absolute_difference_in_changes_between_members_as_percent_of_their_mean_size": 55.6}, "CCSD(T) against ωB97M-V": {"on_each_member's_sign": {"agree": 4, "disagree": 0}, "on_each_pair's_order": {"agree": 3, "disagree": 0, "too_close_to_tell": 3}, "mean_difference": 17.3, "mean_absolute_difference_as_percent_of_the_mean_size": 5.6, "mean_absolute_difference_in_changes_between_members_as_percent_of_their_mean_size": 55.0}}}]}